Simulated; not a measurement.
{"formula": "KGd(CO3)2", "space_group": "C2/c", "property": "effective masses", "method": {"name": "r²SCAN without spin–orbit coupling or phonons, as the bare bands' conductivity masses, averaged over each edge's carriers at 300 K", "program": "The DFT code and BoltzTraP2 26.3.1", "known_error": "We have no test on magnets or on bands as narrow as its electrons' and holes', whose masses depend strongly on the functional, and whose real carriers often hop as small polarons."}, "notes": ["A carrier's mass is the harmonic mean over directions.", "The distance to the next band is the least at one k-point, among the states within 0.1 eV of the edge.", "Spin–orbit coupling on its heavy atoms can change the masses markedly.", "The moments are held in their order, which a real crystal may have lost at 300 K. Another order, even of nearly the same energy, can halve or double a heavy mass.", "Values are capped at 50 mₑ. A heavier mass is only rough, and the interpolation's noise can make it far too light.", "Coordinates of k are in the reciprocal axes of the conventional cell.", "The remaining notes are on the crystal's structure and ground state.", "The gap in r²SCAN is typically 20 to 30% too narrow, by our tests.", "r²SCAN can choose the wrong magnetic order, or give one to a crystal that really has none."], "caution": "Some of these results are doubtful; see the notes after them.", "values": {"electron_mass_mₑ": "over 50", "electron_masses_by_direction_mₑ": {"along a": "over 50", "along b": "over 50", "normal to the ab plane": "over 50"}, "electron_density_of_states_mass_mₑ": 43, "effective_density_of_conduction_states_at_300_K_per_cm3": 7.1e+21, "conduction_bottom_at": "zone-boundary point k = (0, 0, 0.5)", "distance_to_the_next_conduction_band_of_its_spin_eV": 0.01, "hole_mass_mₑ": 4.0, "hole_masses_by_direction_mₑ": {"at 29° from the normal to the ab plane": 2.5, "along b": 3.4, "at 29° from a": 19}, "hole_density_of_states_mass_mₑ": 5.5, "effective_density_of_valence_states_at_300_K_per_cm3": 3.2e+20, "valence_top_at": "zone-boundary point k = (0, 1, 0)", "distance_to_the_next_valence_band_of_its_spin_eV": 0.23}, "structure": {"cell": {"a": 8.458, "b": 9.683, "c": 6.962, "beta": 110.51}, "sites": [["K", "4e", 0, 0.1261, 0.25], ["Gd", "4e", 0, 0.5967, 0.25], ["C", "8f", 0.233, 0.3777, 0.2598], ["O", "8f", 0.0879, 0.3834, 0.1094], ["O", "8f", 0.173, 0.2277, 0.7151], ["O", "8f", 0.229, 0.0192, 0.6171]], "relaxed_in": "r²SCAN", "starting_structure": "a calculated one from the Materials Project"}, "ground_state": {"method": "r²SCAN", "program": "dft", "energy_above_hull_meV_per_atom": 0, "magnetic_order": "antiferromagnetic", "kind_of_order_is_decided_in_this_method": false}, "notes_on_the_results": {"notes": ["Electrons, whose edge lies at the zone-boundary point k = (0, 0, 0.5): 82 mₑ along a, 85 along b and 2400 normal to the ab plane, with a harmonic mean of 120. Their density-of-states mass, with all bands and valleys, is 43.2 mₑ. At the edge's own wavevector, the next band of its spin lies 0.02 eV higher. Among the states within 0.1 eV of the edge, that vertical distance falls to about 0.01 eV.", "HSE06 puts the conduction bottom at zone-boundary point k = (0, 1, 0), so the electrons' masses may differ from these.", "The conduction bottom is probably gadolinium's empty 4f level, as it chiefly was in 161 of the 162 similar crystals with such heavy electrons whose edges we analysed. The electrons' masses then depend strongly on where that level falls, and in one repeat a second code's was nearly three times as heavy.", "The remaining notes are on the crystal's structure and ground state.", "The magnetic order is undecided, since the lowest states are too close to rank with confidence."]}, "run_times": {"this_property": ["r²SCAN single point with band energies, 5 runs (20 atoms, 160 k-points, spin-polarised): from 22 s (bands at 43 k-points) to 66 s (bands at 320 k-points) on 16 vCPUs (AMD EPYC), summing to 3.9 min.", "BoltzTraP2, band interpolation and Boltzmann transport (20 atoms, 22 bands, 361 irreducible k-points): 8 s on 4 vCPUs (AMD EPYC).", "Together these used 62 vCPU-minutes."]}}